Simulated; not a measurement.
{"formula": "FeNiRh4Al2", "space_group": "P4/mmm", "property": "relaxed structure and formation energy", "method": {"name": "r²SCAN", "program": "dft", "known_error": "On magnetic metals in our tests, it missed measured formation enthalpies by 0.08 eV per atom and volumes by 2% on average. Its competing phases and elements may have used any of our builds. Put on one zero, their energies agreed within 0.13 meV per atom in nine of ten, but about one magnetic run in fifty ended in another state."}, "notes": ["A learned potential took the relaxation's first steps, and DFT finished it. No distortion of lower symmetry was looked for, except any that an order of spins or orbitals brings, so the crystal may be unstable against one.", "The hull is built from a list of measured and predicted phases of these elements, in the same method. Most of those were relaxed by a learned potential and then loosely by DFT, which in a few left the potential's cell as it was.", "In our tests the cohesive energies of 22 transition metals missed by 0.4 eV per atom on average, and a compound carries its elements' errors in proportion.", "The states at the Fermi level are averaged over about 0.1 eV.", "A label such as Al1 counts that element's sites, in the structure's order.", "Our list of phases has no other structure of this formula, so none was compared.", "r²SCAN puts the magnetic metals Cr, Fe and Co too low in energy beside many of their compounds, so one that has been made can seem unstable, most of all where that element is among its competing phases. In our tests, the formation energies of CoSb, Co₂P, Zr₂Co, HfCo₂, FeGe, FeSi and Cr₃Si lay about 0.1 to 0.2 eV per atom above measured ones, but those of Pt's alloys with Cr or Fe (CrPt₃, FePt, FePt₃ and Fe₃Pt) lay about as far below.", "r²SCAN can give a metal moments that are too large, or that the real one lacks, and can choose the wrong order."], "caution": "Some of these results are doubtful; see the notes after them.", "values": {"formation_energy_eV_per_atom": -0.667, "energy_above_hull_meV_per_atom": 0, "cohesive_energy_eV_per_atom": 5.45, "band_gap_eV": 0.0, "states_at_fermi_level_per_eV_per_atom": 0.22, "unenhanced_sommerfeld_coefficient_mJ_per_K2_per_mol_of_atoms": 0.52, "density_g_per_cm3": 9.18, "volume_Å3_per_atom": 13.11, "magnetic_order": "ferromagnetic", "kind_of_order_is_decided_in_this_method": true, "net_moment_μB_per_formula_unit": 6.46, "dimensions_of_bonding": 3, "is_polar": false, "nearest_neighbours_Å": {"Fe–Rh": 2.57, "Rh–Al": 2.57, "Ni–Rh": 2.58}, "neighbours": {"Fe": "8 Rh at 2.57 Å and 6 Al at 2.97 Å", "Ni": "8 Rh at 2.58 Å and 6 Al at 2.97 Å", "Rh": "2 Fe at 2.57 Å, 4 Al (2 at 2.57 and 2 at 2.58 Å), 2 Ni at 2.58 Å and 6 Rh (1 at 2.96, 4 at 2.97 and 1 at 2.99 Å)", "Al1": "8 Rh at 2.58 Å, 4 Ni at 2.97 Å and 2 Fe at 2.97 Å", "Al2": "8 Rh at 2.57 Å, 4 Fe at 2.97 Å and 2 Ni at 2.97 Å"}, "lowest_mixture_of_other_formulas": [{"formula": "NiRh6Al5", "space_group": "Cmmm", "share_of_atoms": 0.441, "formation_energy_eV_per_atom": -0.989, "structure_is_by_analogy": true}, {"formula": "Rh2FeAl", "space_group": "Fm-3m", "share_of_atoms": 0.265, "formation_energy_eV_per_atom": -0.721, "structure_is_from": "the Materials Project"}, {"formula": "FeNi2Rh", "space_group": "P4/mmm", "share_of_atoms": 0.176, "formation_energy_eV_per_atom": -0.135, "structure_is_from": "Alexandria"}, {"formula": "FeRh7", "space_group": "Fm-3m", "share_of_atoms": 0.118, "formation_energy_eV_per_atom": -0.065, "structure_is_from": "Alexandria"}], "energy_above_that_mixture_meV_per_atom": -8}, "structure": {"cell": {"a": 4.2, "c": 5.947}, "sites": [["Fe", "1a", 0, 0, 0], ["Ni", "1d", 0.5, 0.5, 0.5], ["Rh", "4i", 0, 0.5, 0.249], ["Al", "1b", 0, 0, 0.5], ["Al", "1c", 0.5, 0.5, 0]], "relaxed_in": "r²SCAN", "before_relaxation": {"source": "a calculated one from the Open Quantum Materials Database", "space_group": "P4/mmm", "cell": {"a": 4.231, "c": 5.978}, "sites": [["Fe", "1a", 0, 0, 0], ["Ni", "1d", 0.5, 0.5, 0.5], ["Rh", "4i", 0, 0.5, 0.2499], ["Al", "1b", 0, 0, 0.5], ["Al", "1c", 0.5, 0.5, 0]]}}, "notes_on_the_results": {"notes": ["The formation energy is relative to ferromagnetic bcc Fe, ferromagnetic fcc Ni, fcc Rh and fcc Al.", "In its magnetic order, a distortion strains the crystal by up to 0.2%, which is averaged out in the structure that is given.", "Its electrons could fill whole bands, but these overlap the next by at least 1.83 eV.", "The search for the ground state has two passes, and its times and messages cover both. That descent is used where it ends clearly lower. The competing phases had no such descent, so a magnetic one may have a lower state too, which would raise the crystal against it.", "The filling of the orbitals can lower the symmetry, and so split sites and k-points that would be equivalent. The space group, polarity and names of k-points here are those of the structure with any slight distortion averaged out. To within 0.01 Å, the relaxed atoms themselves have the space group Pmmm."]}, "run_times": {"relaxation_and_ground_state": ["The learned potential PET-OMat, first guess at the structure, which DFT may not use (8 atoms): 12 s on 4 vCPUs (AMD EPYC).", "r²SCAN single point, 5 runs (8 atoms, spin-polarised): from 17 s (96 k-points) to 54 s (810 k-points) on 4 vCPUs (AMD EPYC), summing to 2.4 min.", "r²SCAN single point (32 atoms, 100 k-points, spin-polarised, light settings): 32 s on 16 vCPUs (AMD EPYC).", "r²SCAN relaxation, 2 runs (8 atoms, spin-polarised): 34 s (392 k-points, 5 steps) and 39 s (810 k-points, 3 steps) on 16 vCPUs (AMD EPYC).", "r²SCAN relaxation (8 atoms, 392 k-points, spin-polarised, 5 steps): 2.1 min on 4 vCPUs (Intel Xeon).", "r²SCAN single point, 5 runs (light settings): from 8 s (8 atoms, 400 k-points) to 32 s (16 atoms, 200 k-points, spin-polarised) on 4 vCPUs (AMD EPYC), summing to 1.7 min.", "r²SCAN single point, 3 runs (16 atoms, spin-polarised): from 19 s (432 k-points) to 24 s (256 k-points, light settings) on 16 vCPUs (AMD EPYC), summing to 65 s.", "r²SCAN relaxation (16 atoms, 196 k-points, spin-polarised, 5 steps): 20 s on 16 vCPUs (AMD EPYC).", "r²SCAN search for the lowest filling of the orbitals (8 atoms, 96 k-points, spin-polarised): 27 s on 4 vCPUs (Intel Xeon).", "r²SCAN relaxation, 5 runs (spin-polarised): from 91 s (8 atoms, 350 k-points, 6 steps) to 2.4 min (8 atoms, 392 k-points, 5 steps) on 4 vCPUs (Intel Xeon), summing to 9.5 min.", "r²SCAN relaxation, 5 runs (spin-polarised): from 91 s (32 atoms, 98 k-points, 5 steps) to 4.8 min (32 atoms, 240 k-points, 3 steps) on 16 vCPUs (Intel Xeon), summing to 15 min.", "r²SCAN single point, 11 runs (light settings): from 16 s (8 atoms, 420 k-points) to 3.0 min (32 atoms, 100 k-points, spin-polarised) on 4 vCPUs (Intel Xeon), summing to 11 min.", "r²SCAN single point with band energies (8 atoms, 810 k-points, bands at 354 k-points, spin-polarised): 76 s on 4 vCPUs (Intel Xeon).", "Together these used 6.8 vCPU-hours."]}}